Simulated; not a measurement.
{"formula": "VSbS3", "space_group": "Pnma", "property": "relaxed structure and formation energy", "method": {"name": "r²SCAN+rVV10", "program": "dft", "known_error": "On crystals of molecules or chains in our tests, it missed measured formation enthalpies by 0.07 eV per atom and volumes by 3% on average. Its competing phases and elements may have used any of our builds. Put on one zero, their energies agreed within 0.13 meV per atom in nine of ten, but about one magnetic run in fifty ended in another state."}, "notes": ["A learned potential took the relaxation's first steps, and DFT finished it. No distortion of lower symmetry was looked for, except any that an order of spins or orbitals brings, so the crystal may be unstable against one.", "The values with spin–orbit coupling rest on a further run, with no atom moved and the spins started along c. All the others leave it out.", "The hull is built from a list of measured and predicted phases of these elements, in the same method. Most of those were relaxed by a learned potential and then loosely by DFT, which in a few left the potential's cell as it was.", "In our tests the cohesive energies of 22 transition metals missed by 0.4 eV per atom on average, and a compound carries its elements' errors in proportion.", "A label such as S1 counts that element's sites, in the structure's order.", "The formation energy is relative to bcc V, rhombohedral Sb and orthorhombic S₈.", "Our list of phases has no other structure of this formula, so none was compared.", "Without a U, the gap in r²SCAN+rVV10 of a compound with moments on an open d shell can be several times too narrow.", "r²SCAN+rVV10 can choose the wrong magnetic order, or give one to a crystal that really has none."], "values": {"formation_energy_eV_per_atom": -0.797, "energy_above_hull_meV_per_atom": 0, "cohesive_energy_eV_per_atom": 4.19, "band_gap_eV": 0.56, "gap_is_direct": true, "least_direct_gap_eV": 0.56, "density_g_per_cm3": 4.34, "volume_Å3_per_atom": 20.57, "magnetic_order": "ferromagnetic", "kind_of_order_is_decided_in_this_method": true, "net_moment_μB_per_formula_unit": 2.0, "formation_energy_with_spin_orbit_eV_per_atom": -0.792, "band_gap_with_spin_orbit_eV": 0.55, "dimensions_of_bonding": 1, "is_polar": false, "nearest_neighbours_Å": {"V–S": 2.29, "Sb–S": 2.51}, "neighbours": {"V": "6 S (1 at 2.29, 2 at 2.42 and 3 at 2.52 Å) and 2 V at 3.09 Å [VS₆ octahedron, uneven bonds, angles 84 to 98°]", "Sb": "6 S (3 at 2.51 to 2.52 and 3 at 3.12 to 3.14 Å) [SbS₃ trigonal pyramid; 2 more S at 3.73 Å]", "S1": "3 V (1 at 2.29 and 2 at 2.42 Å) and 1 Sb at 3.14 Å", "S2": "3 Sb (1 at 2.51 and 2 at 3.12 Å) and 2 V at 2.52 Å", "S3": "1 V at 2.52 Å and 2 Sb at 2.52 Å"}, "shortest_distances_of_other_pairs_Å": {"Sb–Sb": 3.65, "V–Sb": 3.73}, "lowest_mixture_of_other_formulas": [{"formula": "Sb2S3", "space_group": "Pnma", "share_of_atoms": 0.5, "formation_energy_eV_per_atom": -0.319, "structure_is_from": "the Materials Project"}, {"formula": "V5S8", "space_group": "C2/m", "share_of_atoms": 0.325, "formation_energy_eV_per_atom": -1.218, "structure_is_from": "the Materials Project"}, {"formula": "V3S4", "space_group": "C2/m", "share_of_atoms": 0.175, "formation_energy_eV_per_atom": -1.323, "structure_is_from": "the Materials Project"}], "energy_above_that_mixture_meV_per_atom": -10}, "structure": {"cell": {"a": 8.423, "b": 3.649, "c": 13.388}, "sites": [["V", "4c", 0.1339, 0.25, 0.0393], ["Sb", "4c", 0.0236, 0.25, 0.6518], ["S", "4c", 0.0134, 0.25, 0.8862], ["S", "4c", 0.175, 0.25, 0.4904], ["S", "4c", 0.285, 0.25, 0.2016]], "relaxed_in": "r²SCAN+rVV10", "before_relaxation": {"source": "a calculated one from the Alexandria database", "space_group": "Pnma", "cell": {"a": 8.377, "b": 3.506, "c": 13.933}, "sites": [["V", "4c", 0.1165, 0.25, 0.0394], ["Sb", "4c", 0.0246, 0.25, 0.65], ["S", "4c", 0.0211, 0.25, 0.8841], ["S", "4c", 0.1809, 0.25, 0.4935], ["S", "4c", 0.2722, 0.25, 0.1941]]}}, "notes_on_the_results": {"notes": ["Through its 6 S, V shares edges with 4 V and 3 Sb, and corners with 5 Sb. Through its 6 S, Sb shares edges with 3 V and 4 Sb, and corners with 5 V.", "The strongest bonds, judged by their lengths, form chains, and the shortest contact between those is Sb–S at 3.12 Å.", "The relaxed crystal is itself among the listed phases, one built by analogy with a form of CrSbS₃.", "The band gap is direct, at Γ. Both edges of the gap belong to the majority spin."]}, "run_times": {"relaxation_and_ground_state": ["The learned potential PET-OMat, first guess at the structure, which DFT may not use (20 atoms): 11 s on 4 vCPUs (AMD EPYC).", "r²SCAN+rVV10 single point, 2 runs (20 atoms): 16 s (48 k-points, light settings) and 30 s (30 k-points, spin-polarised) on 4 vCPUs (AMD EPYC).", "r²SCAN+rVV10 single point, 14 runs (spin-polarised): from 8 s (20 atoms, 48 k-points, light settings) to 24 s (40 atoms, 32 k-points, light settings) on 16 vCPUs, summing to 3.5 min.", "r²SCAN+rVV10 relaxation, 4 runs (spin-polarised): from 22 s (20 atoms, 96 k-points, 2 steps) to 38 s (40 atoms, 56 k-points, 4 steps) on 16 vCPUs (AMD EPYC), summing to 2.0 min.", "r²SCAN+rVV10 single point with band energies, 3 runs (20 atoms, spin-polarised): from 12 s (36 k-points, bands at 20 k-points) to 39 s (112 k-points, bands at 88 k-points) on 16 vCPUs (AMD EPYC), summing to 67 s.", "r²SCAN+rVV10+SOC single point with band energies (20 atoms, 36 k-points, bands at 20 k-points): 40 s on 16 vCPUs (AMD EPYC).", "Together these used 2.0 vCPU-hours."]}}